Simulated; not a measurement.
{"formula": "CaGa2GeO6", "space_group": "C2/c", "property": "spin–orbit splittings at the band edges", "method": {"name": "r²SCAN with spin–orbit coupling", "program": "dft", "known_error": "In our tests on 11 semiconductors with no atom heavier than tellurium, r²SCAN's split-off energies were typically 5% under the measured ones (in Carrier and Wei, arXiv:cond-mat/0403409), while its gaps are usually too narrow, and its spin splittings have had only one test against measurement (Sakano et al., arXiv:1205.3005)."}, "notes": ["The bands, and so the gap, were made self-consistent with spin–orbit coupling, with no atom moved.", "The crystal has an inversion, which with time reversal keeps every level twofold, so no band's spins are split.", "Coordinates of k are in the reciprocal axes of the conventional cell.", "The remaining notes are on the crystal's structure and ground state.", "The gap in r²SCAN is typically 20 to 30% too narrow, by our tests."], "values": {"r²SCAN_gap_without_the_coupling_eV": 3.43, "r²SCAN_gap_with_the_coupling_eV": 3.43, "valence_top_at": "zone-boundary point k = (0, 1, 0)", "conduction_bottom_at": "Γ", "valence_spin_splitting_meV": 0, "valence_spin_splitting_coefficient_α_eV_Å": 0, "conduction_spin_splitting_meV": 0, "conduction_spin_splitting_coefficient_α_eV_Å": 0}, "structure": {"cell": {"a": 8.932, "b": 10.875, "c": 5.921, "beta": 115.54}, "sites": [["Ca", "4e", 0, 0.1043, 0.25], ["Ga", "8f", 0.132, 0.4216, 0.1642], ["Ge", "4e", 0, 0.8087, 0.25], ["O", "8f", 0.0987, 0.2581, 0.0459], ["O", "8f", 0.1221, 0.4402, 0.4727], ["O", "8f", 0.1279, 0.084, 0.6896]], "relaxed_in": "r²SCAN", "starting_structure": "a calculated one from the Alexandria database"}, "ground_state": {"method": "r²SCAN", "program": "dft", "energy_above_hull_meV_per_atom": 91, "magnetic_order": "none"}, "notes_on_the_results": {"notes": ["Without the coupling, neither edge is a threefold level that lies clear of the other bands, so no split-off energy is given."]}, "run_times": {"this_property": ["r²SCAN+SOC single point with band energies (20 atoms, 36 k-points, with a search for the band edges over many further k-points): 16 s on 16 vCPUs (AMD EPYC)."]}}